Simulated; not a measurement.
{"formula": "KLuAgTe3", "space_group": "P2_1/m", "property": "electric field gradients and quadrupole couplings", "method": {"name": "r²SCAN+rVV10", "program": "dft", "known_error": "In our tests on 74 crystals, 83 quadrupole couplings of various elements lay typically 10% from the measured ones, and within 25% four times in five, though small ones can be far off."}, "notes": ["The gradients are for atoms at rest. Vzz is the tensor's principal value of largest size. A coupling is the size of eQVzz/h, for the isotope's tabulated quadrupole moment Q (Stone, IAEA, INDC(NDS)-0833, 2021). A site's number counts its element's sites in the structure's order.", "Spin–orbit coupling is left out, which can move the gradients at and beside Lu and Te. In our tests it moved some heavy elements' by next to nothing, and Bi's in Bi₂Se₃ by over half."], "caution": "Some of these results are doubtful; see the notes after them.", "structure": {"cell": {"a": 9.45, "b": 4.221, "c": 10.339, "beta": 110.32}, "sites": [["K", "2e", 0.2061, 0.25, 0.2479], ["Ag", "2e", 0.0765, 0.25, 0.5958], ["Lu", "2e", 0.6763, 0.25, 0.1503], ["Te", "2e", 0.1108, 0.25, 0.874], ["Te", "2e", 0.5472, 0.25, 0.8391], ["Te", "2e", 0.7554, 0.25, 0.4592]], "relaxed_in": "r²SCAN+rVV10", "starting_structure": "a calculated one from the Alexandria database"}, "values": {"sites": {"K": {"Vzz_1e21_V_per_m2": -0.42, "asymmetry": 0.53, "Vzz_axis": "at 38° to its shortest bond (to Te)", "isotope": "39K", "quadrupole_coupling_size_MHz": 0.606, "highest_NQR_line_MHz": 0.317}, "Ag": {"Vzz_1e21_V_per_m2": -3.49, "asymmetry": 0.04}, "Lu": {"Vzz_1e21_V_per_m2": -7.14, "asymmetry": 0.75, "isotope": "175Lu", "quadrupole_coupling_size_MHz": 602, "highest_NQR_line_MHz": 121}, "Te1": {"Vzz_1e21_V_per_m2": 12.4, "asymmetry": 0.84}, "Te2": {"Vzz_1e21_V_per_m2": -12.2, "asymmetry": 0.8}, "Te3": {"Vzz_1e21_V_per_m2": -27.5, "asymmetry": 0.57}}}, "ground_state": {"method": "r²SCAN+rVV10", "program": "dft", "energy_above_hull_meV_per_atom": 55, "magnetic_order": "none"}, "notes_on_the_results": {"notes": ["At Ag, Lu, Te1, Te2 and Te3, a coarser mesh of k-points may change the gradient by up to a quarter, or by 0.04 × 10²¹ V/m² where it is small.", "Where the asymmetry is near 1, Vzz's sign and axis say little."]}, "run_times": {"this_property": ["r²SCAN+rVV10 single point with electric field gradients, 2 runs (12 atoms): 37 s (240 k-points) and 39 s (528 k-points) on 16 vCPUs (Intel Xeon)."]}}